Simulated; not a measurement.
{"formula": "Ag2AuTe3", "space_group": "Immm", "property": "Mössbauer parameters", "of": {"nucleus": "197Au"}, "method": {"name": "r²SCAN", "program": "dft", "known_error": "Those of linear gold(I) were 11 to 38% too small, and those of square-planar gold(III) up to 1.9 mm/s off, most of all where the measured one is near zero."}, "notes": ["Spin–orbit coupling is left out, which can move the gradients at and beside Au and Te. In our tests it moved some heavy elements' by next to nothing, and Bi's in Bi₂Se₃ by over half."], "values": {"sites": {"Au": {"isomer_shift_mm_per_s": null, "quadrupole_splitting_mm_per_s": 0.46, "Vzz_1e21_V_per_m2": 4.33, "asymmetry": 0.25, "Vzz_axis": "along b (towards a neighbouring Te)"}}}, "structure": {"cell": {"a": 4.083, "b": 5.832, "c": 12.372}, "sites": [["Ag", "4i", 0, 0, 0.3332], ["Au", "2a", 0, 0, 0], ["Te", "2d", 0.5, 0, 0.5], ["Te", "4j", 0.5, 0, 0.1592]], "relaxed_in": "r²SCAN", "starting_structure": "a calculated one from the Alexandria database"}, "ground_state": {"method": "r²SCAN", "program": "dft", "energy_above_hull_meV_per_atom": 76, "magnetic_order": "none"}, "notes_on_the_results": {"notes": ["The parameters are for atoms at rest. Velocities are for the γ ray of 77.3 keV. The splitting has the sign of eQVzz, for the ground level's tabulated quadrupole moment Q of +547 mb (Stone, IAEA, INDC(NDS)-0833, 2021).", "At Au the isomer shift comes out as +0.70 mm/s.", "By Löwdin's projections in the DFT code, Au's d orbitals hold 9.62 electrons, and dxy + dx²−y² − (dxz + dyz)/2 − dz² is −0.03, with z along the axis of Vzz. These counts move charge from anions to cations, so they compare only between sites with like neighbours, and to about 0.03 electron. A positive imbalance makes Vzz more positive, but uneven p orbitals, which aren't counted, often outweigh it.", "The isomer shift is against a source in Pt, from the density at the nucleus by a straight line that is fitted to the measured shifts of 12 sites. It misses those by nearly a fifth of their range, so the shift isn't given as a value."]}, "run_times": {"this_property": ["r²SCAN single point with electric field gradients (6 atoms, 2,880 k-points): 3.1 min on 4 vCPUs (Intel Xeon).", "r²SCAN single point with electric field gradients on a coarser k-mesh as a check (6 atoms, 1,296 k-points): 46 s on 4 vCPUs (Intel Xeon).", "r²SCAN single point (6 atoms, 576 k-points): 23 s on 4 vCPUs (Intel Xeon).", "Together these used 17 vCPU-minutes."]}}